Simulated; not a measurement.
{"material": "GaSe-type GaInTe₂ (Te–In–Ga–Te from the bottom) on GaSe-type GaInTe₂ (Te–Ga–In–Te from the bottom), antiparallel", "series": ["One layer on GaSe-type GaInTe₂ (Te–Ga–In–Te from the bottom), antiparallel, on a common lattice: the upper layer changes", "GaSe-type GaInTe₂ (Te–In–Ga–Te from the bottom) on one layer, antiparallel, on a common lattice: the lower layer changes", "Bilayers of one compound, of GaSe's type, with a centre of inversion: the compound changes"], "method": "Plane-wave PAW DFT in VASP, with static nuclei and a dipole correction, for a free-standing stack. It's relaxed in r²SCAN+rVV10 at 480 eV and 9×9 k-points, and again in each of rev-vdW-DF2, optB86b-vdW and LDA, on that method's own lattice. The lattice is the lone layer's. HSE06-D3(BJ) gives single points on the r²SCAN+rVV10 structures, at 350 eV and 6×6 k-points. Levels are generalised Kohn–Sham ones, on the mesh and the lines of symmetry, or for HSE06 on its mesh and at the main method's edges and valleys. Spin–orbit coupling is left out unless it's named, and starts with spin were tried in r²SCAN+rVV10. Each layer's type of structure is assumed, and it may never have been made in that form. The whole upper layer is shifted along the cell's long diagonal, and at each shift only its mean place in the plane is held. Each stacking keeps its symmetry, which in the hollows is threefold. Barriers and stresses are read from a Fourier series through those energies and slopes. Real bilayers switch by moving their walls, so the barrier gives no coercive field. The FFT grids are set by hand, so that compared runs share them, and VASP warns wherever one is under its accurate size.", "definitions": "In the eclipsed stacking the facing anions lie over each other, and the hollow ones are a third and two thirds of the cell's long diagonal from it. A stacking's letters are its planes' sites from the bottom, with capitals for the anions and a space between layers. Two layers are parallel if the sites run the same way from the first plane of each to its second. The binding energy is against the layers alone on the same lattice, per area of one interface, and a spacing is between the facing planes of atoms.", "known_errors": ["Against measurements, r²SCAN+rVV10's mean absolute error, as a share of their mean, is 16% for the steps of BN's and four dichalcogenides' parallel stacks of 2 to 6 layers (chiefly Wang et al., arXiv:2108.07659, and Cao et al., arXiv:2407.20303; 14 values, mostly too low; 18% in changes between like cases, with 13 of 16 the right way; mark met); 2.8% for a BN bilayer's steps up to 1.7 GPa (arXiv:2609.30491; 5 values, mostly too high; 13% in changes between like cases, with 10 of 10 the right way; mark met); 6% for the splittings at K between the layers of WSe₂ (2 values; 36% in changes between like cases, with 1 of 1 the right way; mark met); 7% for bilayers' shear modes (10 values, mostly too low; 29% in changes between like cases, with 4 of 4 the right way; mark met); 6% for their breathing modes (7 values, mostly too low; 48% in changes between like cases, with 5 of 5 the right way; mark met); 51% for a shear wall's width in WS₂ (Weston et al., arXiv:1911.12664, who don't define it; 1 value, too high; mark missed); 0.3% for hexagonal layers' lattice constants, against their bulk crystals' (11 values, mostly too high; 2.2% in changes between like cases, with 53 of 53 the right way; mark met); 1.6% for the distances between layers' middles, against their bulk crystals' (13 values, mostly too high; 3.4% in changes between like cases, with 67 of 67 the right way; mark met). The marks are our own, and were set beforehand.", "Barriers and binding energies weren't checked against measurements. In an early sample of these bilayers, the bridge's energy differs from the RPA's by 6% (40 cases, and 30% at worst) in r²SCAN+rVV10, and by 77% (40 cases, mostly above, and 124% at worst) in HSE06-D3(BJ). Neither the RPA nor HSE06-D3(BJ) has its own spacings, on which that energy depends steeply.", "The LDA has no long-range dispersion. Its binding energies in an early sample of bilayers differ from r²SCAN+rVV10's by 34% (144 cases, mostly below, and 50% at worst).", "In an early sample, Quantum ESPRESSO differs from VASP by 7% (47 cases, mostly below, and at worst −9.9 against +1.9 mV) in the step, and 11% (56 cases, mostly below, and 18% at worst) in the bridge's energy. Each such percentage is the sum of the differences' sizes over the sum of the values'. A later case can differ by more than the sample's worst.", "A Janus layer's own step differs between the codes through Quantum ESPRESSO's potentials, which were made for PBE. In one MoSSe layer its step is 11% under VASP's with PseudoDojo's and 5% over with SG15's, while harder potentials move VASP's by under 2%.", "Band edges and gaps weren't checked against measurements. These methods' gaps, HSE06's included, are usually under a free layer's quasiparticle gap."], "layers_from_the_bottom": [{"layer": "GaSe-type GaInTe₂ (Te–Ga–In–Te from the bottom)", "structure": "of GaSe's type", "r²SCAN+rVV10": {"own_lattice_constant_A": 4.176, "strain_percent": 0.0, "size_of_its_own_step_V": 0.125}}, {"layer": "GaSe-type GaInTe₂ (Te–In–Ga–Te from the bottom)", "structure": "of GaSe's type", "r²SCAN+rVV10": {"own_lattice_constant_A": 4.176, "strain_percent": 0.0, "size_of_its_own_step_V": 0.125}}], "symmetry": "The pair has a centre of inversion at every shift, so no stacking has a dipole, and it isn't a sliding ferroelectric.", "lattice_constant_A": {"r²SCAN+rVV10": 4.176, "rev-vdW-DF2": 4.205, "optB86b-vdW": 4.192, "LDA": 4.118}, "binding_energy_in_the_lower_hollow_meV_per_A2": {"r²SCAN+rVV10": 14.65, "LDA": 10.57}, "stackings": {"first hollow": {"sites": "AbbA BaaB", "spacing_A": {"r²SCAN+rVV10": 3.463, "rev-vdW-DF2": 3.329, "optB86b-vdW": 3.327, "LDA": 3.197}, "upward_force_left_on_the_upper_layer_eV_per_A_per_cell": {"HSE06-D3(BJ)": -0.128}, "shear_mode_of_rigid_layers_per_cm": {"r²SCAN+rVV10": 11.1, "optB86b-vdW": 11.6, "LDA": 12.6}, "breathing_mode_of_rigid_layers_per_cm": {"r²SCAN+rVV10": 20.8, "rev-vdW-DF2": 21.6, "optB86b-vdW": 21.7, "LDA": 23.2}, "gap_eV": {"r²SCAN+rVV10": 1.226, "rev-vdW-DF2": 0.809, "rev-vdW-DF2 with spin–orbit coupling": 0.717, "optB86b-vdW": 0.863, "LDA": 0.799, "HSE06": 1.595}, "valence_and_conduction_edges_against_the_vacuum_above_eV": {"r²SCAN+rVV10": [-5.204, -3.978], "rev-vdW-DF2": [-5.161, -4.351], "rev-vdW-DF2 with spin–orbit coupling": [-5.041, -4.324], "optB86b-vdW": [-5.124, -4.261], "LDA": [-5.073, -4.273], "HSE06": [-5.389, -3.794]}, "their_places": {"r²SCAN+rVV10": ["0.15 of the way from Γ to K, with 50% and 50% on the layers from the bottom", "M, with 50% and 50% on the layers from the bottom"], "rev-vdW-DF2 with spin–orbit coupling": ["0.18 of the way from Γ to M, with 50% and 50% on the layers from the bottom", "Γ, with 50% and 50% on the layers from the bottom"], "HSE06": ["0.15 of the way from Γ to K, with 50% and 50% on the layers from the bottom", "M, with 50% and 50% on the layers from the bottom"]}}, "second hollow": {"sites": "AbbA CbbC", "energy_over_the_first_hollow_meV_per_cell": {"r²SCAN+rVV10": 4.25, "optB86b-vdW": -1.6, "LDA": 0.98, "HSE06-D3(BJ)": -4.49}, "spacing_A": {"r²SCAN+rVV10": 3.435, "rev-vdW-DF2": 3.245, "optB86b-vdW": 3.242, "LDA": 3.099}, "upward_force_left_on_the_upper_layer_eV_per_A_per_cell": {"HSE06-D3(BJ)": -0.133}, "shear_mode_of_rigid_layers_per_cm": {"r²SCAN+rVV10": 11.3, "optB86b-vdW": 13.0, "LDA": 14.3}, "breathing_mode_of_rigid_layers_per_cm": {"r²SCAN+rVV10": 19.3, "rev-vdW-DF2": 20.1, "optB86b-vdW": 20.3, "LDA": 21.2}, "gap_eV": {"r²SCAN+rVV10": 1.307, "rev-vdW-DF2": 0.774, "rev-vdW-DF2 with spin–orbit coupling": 0.692, "optB86b-vdW": 0.842, "LDA": 0.866, "HSE06": 1.618}, "valence_and_conduction_edges_against_the_vacuum_above_eV": {"r²SCAN+rVV10": [-5.184, -3.876], "rev-vdW-DF2": [-5.12, -4.347], "rev-vdW-DF2 with spin–orbit coupling": [-5.011, -4.319], "optB86b-vdW": [-5.083, -4.241], "LDA": [-5.014, -4.148], "HSE06": [-5.367, -3.749]}, "their_places": {"r²SCAN+rVV10": ["0.15 of the way from Γ to K, with 50% and 50% on the layers from the bottom", "Γ, with 50% and 50% on the layers from the bottom"], "rev-vdW-DF2 with spin–orbit coupling": ["0.18 of the way from Γ to M, with 50% and 50% on the layers from the bottom", "Γ, with 50% and 50% on the layers from the bottom"], "HSE06": ["0.15 of the way from Γ to K, with 50% and 50% on the layers from the bottom", "Γ, with 50% and 50% on the layers from the bottom"]}}, "bridge": {"sites": "midway between the hollows", "energy_over_the_first_hollow_meV_per_cell": {"r²SCAN+rVV10": 20.27, "LDA": 23.69, "HSE06-D3(BJ)": 29.74}, "spacing_A": {"r²SCAN+rVV10": 3.584, "LDA": 3.334}, "upward_force_left_on_the_upper_layer_eV_per_A_per_cell": {"HSE06-D3(BJ)": -0.123}}, "eclipsed": {"sites": "AbbA AccA", "energy_over_the_first_hollow_meV_per_cell": {"r²SCAN+rVV10": 87.01, "LDA": 87.61, "HSE06-D3(BJ)": 154.11}, "spacing_A": {"r²SCAN+rVV10": 4.22, "rev-vdW-DF2": 4.104, "optB86b-vdW": 4.084, "LDA": 4.046}, "upward_force_left_on_the_upper_layer_eV_per_A_per_cell": {"HSE06-D3(BJ)": -0.098}}}, "sliding_between_the_hollows": {"methods_agree_on_the_lower_hollow": "no", "barrier_from_the_lower_hollow_meV_per_cell": {"r²SCAN+rVV10": 20.39, "LDA": 23.85}, "barrier_from_the_lower_hollow_meV_per_A2": {"r²SCAN+rVV10": 1.35, "LDA": 1.624}, "barrier_from_the_higher_hollow_meV_per_cell": {"r²SCAN+rVV10": 16.14, "LDA": 22.87}, "largest_shear_stress_out_of_the_lower_hollow_MPa": {"r²SCAN+rVV10": 258.0, "LDA": 323.0}}, "r²SCAN+rVV10_along_the_long_diagonal": {"shift_from_the_eclipsed_stacking_A": [0.0, 1.206, 2.411, 3.014, 3.617, 4.22, 4.823, 6.028], "energy_meV_per_cell": [87.01, 55.34, 0.0, 10.66, 20.27, 14.27, 4.25, 56.93], "spacing_A": [4.22, 3.897, 3.463, 3.528, 3.584, 3.516, 3.435, 3.902]}, "r²SCAN+rVV10_structure_in_the_first_hollow": {"cell_A": [[3.6169, -2.0882, 0.0], [3.6169, 2.0882, 0.0], [0.0, 0.0, 28.0]], "fractional_positions": {"Te": "0.0000 0.0000 0.2493; 0.0000 0.0000 0.4382; 0.3333 0.3333 0.5618; 0.3333 0.3333 0.7507", "Ga": "0.3333 0.3333 0.2930; 0.0000 0.0000 0.7070", "In": "0.3333 0.3333 0.3862; 0.0000 0.0000 0.6138"}}, "run_times": ["r²SCAN+rVV10 relaxation in VASP, 6 runs (4 to 8 atoms): 128 to 934 s each on 8 vCPUs (AMD EPYC).", "r²SCAN+rVV10 relaxation in VASP, 5 runs (8 atoms): 673 to 1,462 s each on 16 vCPUs (AMD EPYC, Intel Xeon).", "r²SCAN+rVV10 single point and bands in VASP, 2 runs (8 atoms): 396 to 496 s each on 16 vCPUs (AMD EPYC, Intel Xeon).", "r²SCAN+rVV10 single points in VASP, 2 runs (8 atoms): 858 to 995 s each on 8 vCPUs (AMD EPYC).", "rev-vdW-DF2 relaxation in VASP, 10 runs (4 to 8 atoms): 80 to 447 s each on 8 vCPUs (AMD EPYC, Intel Xeon).", "rev-vdW-DF2 single point and bands in VASP, 2 runs (8 atoms): 134 to 180 s each on 16 vCPUs (AMD EPYC, Intel Xeon).", "rev-vdW-DF2 single point and bands with spin–orbit coupling in VASP, 2 runs (8 atoms): 449 to 723 s each on 32 vCPUs (AMD EPYC).", "rev-vdW-DF2 single points in VASP, 2 runs (8 atoms): 464 to 533 s each on 8 vCPUs (AMD EPYC).", "optB86b-vdW relaxation in VASP, 10 runs (4 to 8 atoms): 60 to 596 s each on 8 vCPUs (AMD EPYC, Intel Xeon).", "optB86b-vdW single point and bands in VASP, 2 runs (8 atoms): 170 to 245 s each on 16 vCPUs (AMD EPYC).", "optB86b-vdW single points in VASP, 2 runs (8 atoms): 518 to 595 s each on 8 vCPUs (AMD EPYC).", "LDA relaxation in VASP, 10 runs (4 to 8 atoms): 40 to 979 s each on 8 vCPUs (AMD EPYC, Intel Xeon).", "LDA single point and bands in VASP, 2 runs (8 atoms): 128 to 160 s each on 16 vCPUs (Intel Xeon).", "LDA single points in VASP, 2 runs (8 atoms): 285 to 291 s each on 8 vCPUs (AMD EPYC).", "HSE06-D3(BJ) single point in VASP, 4 runs (8 atoms): 946 to 1,791 s each on 32 vCPUs (AMD EPYC).", "r²SCAN+rVV10 single points with spin in VASP, 2 runs (8 atoms): 1,168 to 1,396 s each on 8 vCPUs (AMD EPYC).", "r²SCAN+rVV10 single points of the layers, together and alone, in VASP, 2 runs (8 atoms): 434 to 714 s each on 8 vCPUs (AMD EPYC).", "r²SCAN+rVV10 relaxation in VASP (8 atoms): 804 s on 32 vCPUs (AMD EPYC)."]}